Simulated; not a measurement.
{"formula": "RhGeSbO6", "space_group": "P-31c", "property": "refractive index and optical absorption", "method": {"name": "r²SCAN by independent particles, moved to HSE06's gap, without excitons, local fields, phonons or spin–orbit coupling", "program": "dft"}, "notes": ["If this gap lies between the filled and the empty d levels of Rh, excitations within that shell can absorb light far below it.", "The onsets share the error of HSE06's gap. In our tests on 13 compounds of Ru, Rh or Os without moments, to which it gave under 2.3 eV, HSE06's gap was always wider than the measured one, by 0.35 eV on average.", "The remaining notes are on the crystal's structure and ground state.", "In our tests on compounds of Rh, Ir, Pd, Pt or Au with oxygen or a halogen, the gap in r²SCAN was typically 30 to 50% narrower than HSE06's, which may itself be too wide."], "caution": "Some of these results are doubtful; see the notes after them.", "values": {"refractive_index_at_long_wavelengths": 2.23, "electronic_permittivity": 4.97, "refractive_index_at_589_nm": 2.32, "refractive_index_at_589_nm_by_polarisation": {"across c": 2.33, "along c": 2.3}, "birefringence_at_long_wavelengths": 0.048, "birefringence_at_589_nm": 0.036, "abbe_number": 16, "onset_of_direct_absorption_at_1_per_μm_eV": 2.95, "onset_above_band_gap_eV": 0.14, "onset_of_direct_absorption_at_10_per_μm_eV": 3.66, "direct_absorption_at_589_nm_per_μm": 0, "efficiency_of_an_ideal_solar_cell_0.5_μm_thick_by_direct_absorption_percent": 4.9}, "structure": {"cell": {"a": 5.024, "c": 8.596}, "sites": [["Rh", "2b", 0, 0, 0], ["Ge", "2c", "1/3", "2/3", 0.25], ["Sb", "2d", "2/3", "1/3", 0.25], ["O", "12i", 0.0133, 0.3553, 0.1297]], "relaxed_in": "r²SCAN", "starting_structure": "a calculated one from the Alexandria database"}, "ground_state": {"method": "r²SCAN", "program": "dft", "energy_above_hull_meV_per_atom": 93, "magnetic_order": "none"}, "notes_on_the_results": {"notes": ["The shift to HSE06's gap, of 1.49 eV, is probably set by d or f levels. It would then be false for the other transitions, and this spectrum far from the real one.", "Every transition is moved up by 1.49 eV, which makes the least direct gap 2.90 eV, as in HSE06. The band gap in HSE06 is 2.80 eV, and without phonons nothing is absorbed between the two.", "The transition across r²SCAN's least direct gap, at M, is forbidden or nearly so: its Kane energy 2|p|²/m is under 0.01 eV. The first transition at that point whose mean Kane energy is 1 eV or more lies 2.91 eV higher.", "The polarisations' onsets lie close together: their spread, from where one reaches 1 per μm to where all do, is 0.01 eV.", "Up to 10 eV, the mean ε₂, smoothed by 0.1 eV, has peaks of 3.2 at 4.0 eV and 8.5 at 6.8 eV.", "Sunlight (AM1.5G) offers 3.1 mA/cm² above the band gap of 2.80 eV, of which a film 500 nm thick on a mirror, with no reflection at its front, absorbs 2.1 by direct transitions. With only the radiative loss of a perfect absorber with that gap, a film's efficiency would be 4.9%. That is as uncertain as the absorption near the edge.", "The shift exceeds the gap that it corrects, so the strength of the absorption near the edge is uncertain. If p, d or f levels of Sb form a band edge, spin–orbit coupling mixes them, which can brighten a weak or forbidden transition, though not one that parity forbids."], "on_the_method": {"known_error": "In our test on pyrite, in which so large a shift was set by d levels, this method put the edge of absorption over 1 eV too high."}}, "run_times": {"this_property": ["HSE06 single point with band energies (18 atoms, 81 k-points, bands at 4 k-points): 37 s on 16 vCPUs (AMD EPYC).", "r²SCAN single point with independent-particle optics (18 atoms, 144 k-points, 138 bands, k·p interpolation between the k-points): 59 s on 4 vCPUs (AMD EPYC).", "r²SCAN single point with independent-particle optics (18 atoms, 144 k-points, 1 k-point for the optics, 33 empty bands): 15 s on 4 vCPUs (AMD EPYC).", "Together these used 15 vCPU-minutes."]}}